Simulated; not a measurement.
{"formula": "Mg3Al2", "space_group": "Cmmm", "property": "plasma frequency and Fermi velocity", "method": {"name": "r²SCAN", "program": "The DFT code and BoltzTraP2 26.3.1", "known_error": "In our tests on 28 metals, its plasma frequencies missed the measured ones by 13% in the median and were mostly too high, most of all in the magnets Fe and FeSn, at 1.7 and 2.6 times the measured."}, "notes": ["BoltzTraP2 interpolated the bands from 2346 irreducible k-points. The sums over the Fermi surface are at 300 K, without spin–orbit coupling. The plasma frequency is Drude's, unscreened. All electrons are taken to have one mean free path λ, which isn't calculated. Correlations that make electrons heavier are left out."], "caution": "The crystal's structure or ground state is in some doubt; see the notes after the results.", "values": {"plasma_frequency_eV": 8.48, "rms_fermi_velocity_1e5_m_per_s": 11.6, "resistivity_times_mean_free_path_1e-16_ohm_m2": 8.5, "lowest_plasma_frequency_eV": 8.29, "highest_plasma_frequency_eV": 8.77, "resistivity_times_mean_free_path_along_best_axis_1e-16_ohm_m2": 7.76, "resistivity_times_mean_free_path_along_worst_axis_1e-16_ohm_m2": 9.04}, "structure": {"cell": {"a": 4.617, "b": 14.255, "c": 3.046}, "sites": [["Mg", "2a", 0, 0, 0], ["Mg", "4j", 0, 0.3845, 0.5], ["Al", "4i", 0, 0.201, 0]], "relaxed_in": "r²SCAN", "starting_structure": "a calculated one from the Open Quantum Materials Database"}, "ground_state": {"method": "r²SCAN", "program": "dft", "energy_above_hull_meV_per_atom": 59, "magnetic_order": "none"}, "notes_on_the_results": {"notes": ["The plasma frequency is 8.77 eV along a, 8.39 along b and 8.29 along c, with a root mean square of 8.48. On their own k-mesh, these sums have 0.41 states per eV and atom at the Fermi level.", "The resistivity times λ is 7.76 × 10⁻¹⁶ Ω m² along a, 8.79 along c and 9.04 along b, with a harmonic mean of 8.50.", "The remaining notes are on the crystal's structure and ground state.", "The crystal lies 59 meV per atom above another structure of this formula, one from OQMD in space group P4_132."]}, "run_times": {"this_property": ["r²SCAN single point with band energies, 5 runs (5 atoms, 432 k-points): from 8 s to 12 s (both of those: bands at 320 k-points) on 4 vCPUs (Intel Xeon), summing to 52 s.", "r²SCAN single point with band energies, 2 runs (5 atoms, 432 k-points): 4 s (bands at 860 k-points) and 12 s (bands at 2,346 k-points) on 16 vCPUs.", "BoltzTraP2, band interpolation and Boltzmann transport, 4 runs (5 atoms, 5 bands): from 8 s (140 irreducible k-points) to 39 s (2,346 irreducible k-points) on 4 vCPUs (AMD EPYC), summing to 69 s.", "Together these used 12 vCPU-minutes."]}}